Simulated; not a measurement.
{"formula": "ZnTe", "space_group": "R-3m", "property": "orbital make-up of the electronic states", "method": {"name": "r²SCAN+rVV10, with Löwdin's projections of the states", "program": "our DFT code", "known_error": "In our tests on 61 crystals, our DFT code and VASP agreed within 0.05 eV on a centre and 1 point on a share nine times in ten, but another choice of orbitals often changes a share by 10 to 60% of itself, and typically moves a centre by 0.1 eV, or by 0.3 for an early metal's d and 0.7 for a metal's p."}, "notes": ["Our DFT code projects the states on free atoms' orbitals, made orthogonal by Löwdin's method, and our own script averages over energy, so counts and shares are approximate.", "A shell's centre is the mean energy of the middle 80% of its filled states, over all its element's atoms, and its marks are the means around their 10% and 90% points. Its count includes its share of the bonds, so a formally empty shell has one too.", "In our tests against measurement (in arXiv:1505.05245 and arXiv:2007.11150), r²SCAN put the d states of Zn and Cd 1.6 to 3.2 eV too high.", "Energies are from the valence-band top, and states are counted down to −17 eV. A shell may have gaps between its marks, so its centre is a mean and needn't be a level. Weight in a distant band can pull a mark far out, and the centre too.", "The shares of the highest filled and the lowest empty state are means over any states that are degenerate with them. Those within 0.3 eV can differ, since a flatter band nearby can outweigh that state.", "These states are calculated without spin–orbit coupling, which would split Te 5p.", "The remaining notes are on the crystal's structure and ground state.", "The gap in r²SCAN+rVV10 is typically 20 to 30% too narrow, by our tests.", "With spin–orbit coupling a gap in r²SCAN+rVV10 is usually too narrow, so it needn't be nearer the real one than the gap without."], "caution": "Some of these results are doubtful; see the notes after them.", "structure": {"cell": {"a": 4.277, "c": 21.148}, "sites": [["Zn", "6c", 0, 0, 0.1233], ["Te", "6c", 0, 0, 0.2548]], "relaxed_in": "r²SCAN+rVV10", "starting_structure": "a calculated one from the Alexandria database"}, "values": {"filled_shells": {"Zn 3d": {"electrons_per_atom": 10.0, "centre_eV": -7.16, "lower_mark_eV": -7.3, "upper_mark_eV": -6.9}, "Te 5s": {"electrons_per_atom": 1.9, "centre_eV": -11.11, "lower_mark_eV": -11.8, "upper_mark_eV": -6.9}, "Te 5p": {"electrons_per_atom": 4.9, "centre_eV": -2.49, "lower_mark_eV": -5.3, "upper_mark_eV": -0.8}}, "shares_within_0.3_eV_of_the_valence_band_top_percent": {"Te 5p": 93, "Zn 3d": 4, "the rest": 3}, "shares_within_0.3_eV_of_the_conduction_band_bottom_percent": {"Te 5s": 11, "Te 5p": 7, "the rest": 81}, "shares_of_the_highest_filled_state_percent": {"Te 5p": 92, "Zn 3d": 3, "Te 5s": 2, "the rest": 3}, "shares_of_the_lowest_empty_state_percent": {"Te 5s": 12, "Te 5p": 2, "the rest": 86}}, "ground_state": {"method": "r²SCAN+rVV10", "program": "our DFT code", "energy_above_hull_meV_per_atom": 105, "magnetic_order": "none"}, "notes_on_the_results": {"notes": ["The rest of the states lies in shells that aren't named, such as most elements' outer s, or in no orbital, as between the atoms. At the conduction-band bottom it is so large that the named shells are a poor description. Most metals' empty p shells aren't projected on, so their neighbours' counts and shares take in part of that weight.", "The remaining notes are on the crystal's structure and ground state.", "The crystal lies 105 meV per atom above another structure of this formula, a measured one (COD 1540181) in space group F-43m."]}, "run_times": {"this_property": ["Our DFT code, r²SCAN+rVV10 single point with density of states (4 atoms, 7×7×7 k-mesh, 15×15×15 k-mesh for the density of states): 6 s on 16 vCPUs (AMD EPYC)."]}}